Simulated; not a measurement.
{"formula": "YSc2S3", "space_group": "Immm", "property": "optical response and colour of a metal", "method": {"name": "r²SCAN", "program": "dft", "known_error": "In our tests on 21 metals, its reflectance near 633 nm missed the measured one by 4 percentage points in the median, but by 19 to 28 in copper, TiN and AuAl₂, and in an earlier test by 38 in VN."}, "notes": ["The spectrum is that of independent particles, without local fields or spin–orbit coupling. The free electrons' damping isn't calculated, but taken as 0.1 eV. The transitions between bands are smeared by 0.1 eV, and their lifetimes, which would smooth peaks and dips, are left out.", "A reflectance is a flat surface's at normal incidence, and the colour is that of its mirror reflection in daylight. They and ε are means over polarisations. The film is free-standing and has that mean ε, and the sunlight is AM1.5G. The sphere is far smaller than the wavelength, and a value for a range is a mean over photon energy.", "The lowest plasmon is taken as the first energy at which ε₁ rises through zero with an ε₂ under 2, or under 5 if that zero is sharp. The strongest peak of energy loss can lie far higher."], "caution": "The crystal's structure or ground state is in some doubt; see the notes after the results.", "values": {"unscreened_plasma_energy_of_free_electrons_eV": 5.97, "least_unscreened_plasma_energy_over_polarisations_eV": 5.37, "polarisation_of_plasmon_and_onset": "along b", "lowest_plasmon_eV": 2.86, "interband_onset_eV": null, "width_of_clear_window_above_plasmon_eV": 0.0, "reflectance_percent": {"450 nm": 27, "550 nm": 63, "633 nm": 78, "650 nm": 80}, "permittivity_at_633_nm": {"ε1": -5.9, "ε2": 2.2}, "interband_ε2": {"0.5 eV": 27, "0.75 eV": 6.6, "1 eV": 3.2, "1.25 eV": 2.2, "1.5 eV": 1.8, "2 eV": 1.7, "3 eV": 1.4, "5 eV": 4.4}, "plasmonic_quality_−ε1/ε2_at_633_nm": 2.7, "colour_CIELAB": {"L*": 84, "a*": -1, "b*": 38, "C*": 38}, "sunlight_absorbed_by_an_opaque_piece_percent": 27, "daylight_through_a_10_nm_film_percent": 76, "width_of_hyperbolic_range_eV": 0.0, "absorption_of_a_small_sphere_in_water_um2_per_um3": {"400 to 700 nm": 59, "700 to 1350 nm": 3.6}, "mean_interband_ε2_from_800_to_2500_nm": 5.6}, "structure": {"cell": {"a": 3.759, "b": 5.336, "c": 11.284}, "sites": [["Y", "2a", 0, 0, 0], ["Sc", "4i", 0, 0, 0.3383], ["S", "2d", 0.5, 0, 0.5], ["S", "4j", 0.5, 0, 0.1763]], "relaxed_in": "r²SCAN", "starting_structure": "a calculated one from the Alexandria database"}, "ground_state": {"method": "r²SCAN", "program": "dft", "energy_above_hull_meV_per_atom": 31, "magnetic_order": "none"}, "notes_on_the_results": {"notes": ["The free electrons' plasma energy is 5.97 eV (6.1 along a, 6.4 along b and 5.4 along c). The plasmon is given for light polarised along b, where the crystal conducts best. With the transitions between bands, the lowest plasmon lies at 2.86 eV, where that polarisation's ε₁ rises through zero and ε₂, with the free electrons' part, is 1.9. By axis, the lowest plasmons are: 2.86 eV along a, 2.86 eV along b and 2.90 eV along c.", "Up to 8 eV, the mean ε₂ of the transitions between bands has a local peak of 7.3 at 6.3 eV. For light polarised along b, the ε₂ of the transitions between bands is already over 1 at 0.3 eV, the lowest energy that is looked at, so no onset is given. But it falls under 1 higher up. Counting only energies below 5 eV, it stays there longest from 3.38 eV, and that stretch ends at 3.84 eV. It is over 1 at the plasmon, so no clear window, in which it would stay under 1, opens there.", "At 633 nm, depending on the polarisation, it reflects 80% along a, 73% along b and 82% along c, a contrast of 9 points.", "Between 0.5 and 5 eV, a small sphere of it in water absorbs with its most prominent peak at 2.27 eV, where its cross-section for each volume is 116 μm² per μm³ and ε is −3.5 + 1.8i for the polarisation that absorbs most. The sphere's plasmon needs ε₁ near −3.5 and a small ε₂.", "The remaining notes are on the crystal's structure and ground state.", "Another structure of this formula, one from OQMD in space group P-3m1, lies 9 meV per atom below the crystal."]}, "run_times": {"this_property": ["r²SCAN single point with independent-particle optics (6 atoms, 540 k-points, 270-point k-mesh for the optics, 76 bands, k·p interpolation between the k-points): 59 s on 4 vCPUs (Intel Xeon)."]}}